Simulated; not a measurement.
{"formula": "HfNi9Sn2", "space_group": "P4/mmm", "property": "optical response and colour of a metal", "method": {"name": "r²SCAN", "program": "dft", "known_error": "In our tests on 21 metals, its reflectance near 633 nm missed the measured one by 4 percentage points in the median, but by 19 to 28 in copper, TiN and AuAl₂, and in an earlier test by 38 in VN."}, "notes": ["The spectrum is that of independent particles, without local fields or spin–orbit coupling. The free electrons' damping isn't calculated, but taken as 0.1 eV. The transitions between bands are smeared by 0.1 eV, and their lifetimes, which would smooth peaks and dips, are left out.", "A reflectance is a flat surface's at normal incidence, and the colour is that of its mirror reflection in daylight. They and ε are means over polarisations. The film is free-standing and has that mean ε, and the sunlight is AM1.5G. The sphere is far smaller than the wavelength, and a value for a range is a mean over photon energy.", "The lowest plasmon is taken as the first energy at which ε₁ rises through zero with an ε₂ under 2, or under 5 if that zero is sharp. The strongest peak of energy loss can lie far higher. Over 8 eV ε₁ often grazes zero, so the plasmon can be many eV wide, and another zero could have counted. Its energy hasn't been tested against measurement."], "structure": {"cell": {"a": 3.698, "c": 11.017}, "sites": [["Hf", "1a", 0, 0, 0], ["Ni", "1c", 0.5, 0.5, 0], ["Ni", "2e", 0, 0.5, 0.5], ["Ni", "2h", 0.5, 0.5, 0.3347], ["Ni", "4i", 0, 0.5, 0.1664], ["Sn", "2g", 0, 0, 0.3331]], "relaxed_in": "r²SCAN", "starting_structure": "a calculated one from the Alexandria database"}, "values": {"unscreened_plasma_energy_of_free_electrons_eV": 2.28, "least_unscreened_plasma_energy_over_polarisations_eV": 2.12, "polarisation_of_plasmon_and_onset": "none, as they are those of the mean ε", "lowest_plasmon_eV": 16.34, "interband_onset_eV": null, "reflectance_percent": {"450 nm": 51, "550 nm": 60, "633 nm": 65, "650 nm": 65}, "permittivity_at_633_nm": {"ε1": -9.6, "ε2": 24}, "interband_ε2": {"0.5 eV": 35, "0.75 eV": 52, "1 eV": 71, "1.25 eV": 54, "1.5 eV": 49, "2 eV": 23, "3 eV": 12, "5 eV": 8.6}, "plasmonic_quality_−ε1/ε2_at_633_nm": 0.4, "colour_CIELAB": {"L*": 82, "a*": 2, "b*": 10, "C*": 10}, "sunlight_absorbed_by_an_opaque_piece_percent": 38, "daylight_through_a_10_nm_film_percent": 24, "width_of_hyperbolic_range_eV": 0.0, "absorption_of_a_small_sphere_in_water_um2_per_um3": {"400 to 700 nm": 17, "700 to 1350 nm": 2.9}, "mean_interband_ε2_from_800_to_2500_nm": 55}, "ground_state": {"method": "r²SCAN", "program": "dft", "energy_above_hull_meV_per_atom": 5, "magnetic_order": "none"}, "notes_on_the_results": {"notes": ["The free electrons' plasma energy is 2.28 eV (2.4 across c and 2.1 along c). The mean ε₁ first rises through zero at 0.24 eV, but with an ε₂ of 53 that is too damped to count as a plasmon. The lowest zero that is sharp, or has little loss, is the plasmon at 16.34 eV.", "Up to 8 eV, the mean ε₂ of the transitions between bands has a local peak of 71 at 1.0 eV. It is already over 1 at 0.3 eV, the lowest energy that is looked at, so no onset is given. A clear window, in which it stays under 1 just above the plasmon, is looked for only where the plasmon lies under 5 eV.", "The absorption of a small sphere of it in water has no strong, clear peak between 0.5 and 5 eV, but rises to 59 μm² per μm³ by 5 eV. The sphere's plasmon needs ε₁ near −3.5 and a small ε₂.", "From 3.42 eV to 3.84 eV, ε₁ is negative for one polarisation and positive for another, and that is the widest of several such stretches. But to count as hyperbolic it has to be larger in size than ε₂ in both, and no such range is 0.05 eV wide. Within that stretch it comes nearest at 3.73 eV, where ε is −0.70 + 12i across c and 0.73 + 12i along c."]}, "run_times": {"this_property": ["r²SCAN single point with independent-particle optics (12 atoms, 392 k-points, 209 bands, k·p interpolation between the k-points): 3.3 min on 4 vCPUs (AMD EPYC)."]}}